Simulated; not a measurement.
{"formula": "MgHfAu2", "space_group": "P4/mmm", "property": "orbital make-up of the electronic states", "method": {"name": "r²SCAN, with Löwdin's projections of the states", "program": "our DFT code", "known_error": "In our tests on 61 crystals, our DFT code and VASP agreed within 0.05 eV on a centre and 1 point on a share nine times in ten, but another choice of orbitals often changes a share by 10 to 60% of itself, and typically moves a centre by 0.1 eV, or by 0.3 for an early metal's d and 0.7 for a metal's p."}, "notes": ["Our DFT code projects the states on free atoms' orbitals, made orthogonal by Löwdin's method, and our own script averages over energy, so counts and shares are approximate.", "A shell's centre is the mean energy of the middle 80% of its filled states, over all its element's atoms, and its marks are the means around their 10% and 90% points. Its count includes its share of the bonds, so a formally empty shell has one too.", "Energies are from the Fermi level, and states are counted down to −12 eV, or −17 for Hf 5d. A shell may have gaps between its marks, so its centre is a mean and needn't be a level. Weight in a distant band can pull a mark far out, and the centre too.", "Densities of states are of both spins, and are converged to about 5%, except beside narrow peaks and in dips. Those at the Fermi level are averaged over about 0.1 eV, so beside a steep edge they take in its tail.", "The rest of the states lies in shells that aren't named, such as most elements' outer s, or in no orbital, as between the atoms. Most metals' empty p shells aren't projected on, so their neighbours' counts and shares take in part of that weight.", "These states are calculated without spin–orbit coupling, which would split Au 5d and Hf 5d.", "The remaining notes are on the crystal's structure and ground state.", "r²SCAN can give a metal moments that are too large, or that the real one lacks, and can choose the wrong order."], "caution": "The crystal's structure or ground state is in some doubt; see the notes after the results.", "values": {"filled_shells": {"Hf 5d": {"electrons_per_atom": 3.2, "centre_eV": -2.72, "lower_mark_eV": -6.2, "upper_mark_eV": -0.3}, "Au 5d": {"electrons_per_atom": 9.6, "centre_eV": -5.28, "lower_mark_eV": -6.3, "upper_mark_eV": -3.9}}, "states_at_the_fermi_level_per_eV_per_atom": 0.48, "mean_states_per_eV_per_atom_in_ranges_from_the_fermi_level": {"−1.5 to 0 eV": 0.49, "−0.3 to 0 eV": 0.48, "0 to 0.3 eV": 0.52, "0 to 1.5 eV": 0.48}, "shares_at_the_fermi_level_percent": {"Hf 5d": 52, "Au 5d": 10, "the rest": 38}, "states_at_the_fermi_level_per_eV_per_atom_of_its_element": {"Hf 5d": 1.0, "Au 5d": 0.098}}, "structure": {"cell": {"a": 3.206, "c": 7.169}, "sites": [["Mg", "1a", 0, 0, 0], ["Hf", "1b", 0, 0, 0.5], ["Au", "2h", 0.5, 0.5, 0.2423]], "relaxed_in": "r²SCAN", "starting_structure": "a calculated one from the Alexandria database"}, "ground_state": {"method": "r²SCAN", "program": "our DFT code", "energy_above_hull_meV_per_atom": 52, "magnetic_order": "ferromagnetic", "kind_of_order_is_decided_in_this_method": false}, "notes_on_the_results": {"notes": ["Within 1.5 eV of the Fermi level the density of states, per eV and atom and averaged over about 0.1 eV, is highest (0.55) at −0.65 eV. Within 1.5 eV of the Fermi level it is lowest (0.37) at +1.40 eV.", "The remaining notes are on the crystal's structure and ground state.", "Another structure of this formula, one from the Materials Project in space group Fm-3m, lies 50 meV per atom below the crystal.", "The magnetic order is undecided, since the lowest states are too close to rank with confidence."]}, "run_times": {"this_property": ["Our DFT code, r²SCAN single point with density of states, 2 runs (4 atoms, 605 k-points, 3,600-point k-mesh for the density of states, spin-polarised): 41 to 50 s each on 4 vCPUs (AMD EPYC).", "Our DFT code, r²SCAN single point with density of states (4 atoms, 2,312 k-points, 3,600-point k-mesh for the density of states, spin-polarised): 34 s on 16 vCPUs (AMD EPYC).", "Together these used 15 vCPU-minutes."]}}